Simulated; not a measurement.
{"property": "XPS core-level shifts at a defect", "host": "zinc-blende GaAs", "formula": "GaAs", "space_group": "F-43m", "defect": "Se on a site of As next to Sn on a site of Ga", "symbol": "Se_As–Sn_Ga(0)", "charge": 0, "series": ["Core-level shifts of Se in zinc-blende GaAs", "Core-level shifts of Sn in zinc-blende GaAs", "Core-level shifts of the host's atoms around a guest on a site of As next to Sn on a site of Ga in zinc-blende GaAs"], "method": "Every value is calculated by DFT, and not measured, in the plane-wave PAW program VASP 6.6.1. The cell has 216 sites, on a lattice from r²SCAN in our DFT code, with one mean-value k-point, a cutoff of 410 eV, a finer grid for the density than usual and the PAW files As_GW, Ga_GW, Se_GW and Sn_d. The start is the lowest state of this charge in an earlier search of many sites, shapes and spins, in r²SCAN and HSE06. Its relaxation is in the meta-GGA r²SCAN, as a closed shell. That state's bonds, charges and core levels are used to choose at most three atoms, within 5.5 Å of the defect. On that structure, r²SCAN, the screened hybrid HSE06 and the GGA PBEsol give each one's binding energy as the difference of two total energies (ΔSCF), without and with a whole core hole. Its electron leaves the cell, the valence electrons relax, and the atoms and the other core electrons are held. The hole has no spin, and there is no spin–orbit coupling. Such an energy holds a constant of the PAW file, so only its shift is given, from a reference in the same supercell. Our own code aligns each cell with the perfect one by its far atoms' core levels, and takes out the potential of a charged defect's images, as Kumagai and Oba's point charges (Phys. Rev. B 89, 195205) in the crystal's calculated static permittivity. Bader charges are from critic2, with the smooth valence density summed in the whole density's basins, so they can differ from all-electron ones. The warm-ups start from neutral atoms' density, which in a charged cell draws a harmless warning from VASP's mixer (BRMIX).", "definitions": "A positive shift is to a higher binding energy. It's that between two peaks of one sample, with one Fermi level, in the limit of few defects. A defect that moves the Fermi level also moves all the peaks together, which isn't counted. A charged defect's own potential is counted, with no screening by free carriers or by a nearby defect of the other sign. The initial-state part is from the Kohn–Sham core level in the ground state, and the screening part is the rest, which is negative where the electrons screen the hole better than at the reference. The final state is the one that an SCF with a closed shell reached, and there are no satellites, widths or intensities. Few atoms lie beside a dilute defect, so a shift doesn't show that its peak could be seen. A small v is a vacancy.", "lab_check": "This method missed its lab check, whose mark was a mean miss of 25%. On 36 shifts of a host's atom with one or two known bonds changed, r²SCAN's mean miss was 0.63 eV, or 56% of the measured shifts' mean size (59% in HSE06 and 52% in PBEsol). Of the 34 that were measured at 0.3 eV or more, it gave 33 the right sign and 1 almost no shift, but it gave the smaller shift of Si–H in silicon the wrong sign. All are lines of O, C, Si, Ge or As, so no metal's line was checked, and none was measured at a lone defect in a bulk crystal. They are of the same bond at a surface, at an interface or in a film, where its strain, screening and charge differ. Our shift was too large in 13 of the 14 where our defect was charged (mostly O–H), and too small in 15 of the 22 where it was neutral. On 6 shifts between two forms of a guest, mostly in heavily doped or implanted samples, r²SCAN's mean miss was 2.55 eV (89%), with every sign right. Most of that miss is from two shifts in SiO₂ between forms of opposite charge, which it made about 2.5 times too large.", "known_error": "In our tests in r²SCAN, a cell about twice as large moved 35 shifts at 16 charged defects by a mean 0.02 eV (1.5% of their mean size) and at most 0.08, and 12 shifts at 6 neutral ones by a mean 0.04 eV (6%) and at most 0.15, at a deep defect in silicon. A cutoff of 600 eV with harder PAW files for the light elements moved 20 shifts by a mean 0.01 eV (0.7%). Like atoms' core levels in the perfect cells differ by up to 0.04 eV, and mostly by under 0.01, so a shift of under 0.1 eV means little. Searching 61 defects again, with three times the random moves, found a lower state at 7 of their 183 stable charges (4%).", "notes": ["With one k-point, atoms that should be alike beside a deep defect in silicon can differ in their places and shifts, and the most shifted of them is the one given. This host's narrow gap probably gives it the same error.", "This PAW file for As freezes the shallow 3d shell that holds the hole, which can put its shifts off, above all beside O or F. "], "lines": [{"line": "Se 3d", "atom": "Se1", "which": "the defect's own Se", "neighbours_in_r²SCAN": "3 Ga at 2.46 Å and 1 Sn at 3.17 Å", "Bader_charge_in_r²SCAN_e": -0.77, "against": "the line of Se_As(+1) in the same crystal", "shift_eV": {"r²SCAN": -1.19, "HSE06": -1.21, "PBEsol": -1.05}, "agreement_between_methods": "The three methods agree on the sign. They span 0.16 eV, or 14% of their mean size.", "parts_in_r²SCAN_eV": {"initial_state": -1.16, "screening": -0.03}, "alignment_and_images_included_in_r²SCAN_eV": -0.14, "reference_sites_in_r²SCAN": [{"neighbours": "4 Ga at 2.56 Å", "Bader_charge_e": -0.73}]}, {"line": "Sn 3d", "atom": "Sn2", "which": "the defect's own Sn", "neighbours_in_r²SCAN": "3 As at 2.68 to 2.69 Å and 1 Se at 3.17 Å", "Bader_charge_in_r²SCAN_e": 0.62, "against": "the line of Sn_Ga(+1) in the same crystal", "shift_eV": {"r²SCAN": -1.34, "HSE06": -1.33, "PBEsol": -1.19}, "agreement_between_methods": "The three methods agree on the sign. They span 0.15 eV, or 12% of their mean size.", "parts_in_r²SCAN_eV": {"initial_state": -1.4, "screening": 0.06}, "alignment_and_images_included_in_r²SCAN_eV": -0.17, "reference_sites_in_r²SCAN": [{"neighbours": "4 As at 2.60 Å", "Bader_charge_e": 0.81}]}, {"line": "As 3d", "atom": "As7", "which": "the As whose bonds the defect changes most, or one of several such, which is on or near a site of its own, 2.7 Å from the nearest part of the defect", "neighbours_in_r²SCAN": "3 Ga at 2.42 to 2.44 Å and 1 Sn at 2.68 Å", "Bader_charge_in_r²SCAN_e": -0.7, "against": "the line of As in the perfect crystal", "shift_eV": {"r²SCAN": -0.22, "HSE06": -0.23, "PBEsol": -0.2}, "agreement_between_methods": "The three methods agree on the sign. They span 0.03 eV, or 14% of their mean size.", "parts_in_r²SCAN_eV": {"initial_state": -0.15, "screening": -0.07}, "alignment_and_images_included_in_r²SCAN_eV": 0.04, "reference_sites_in_r²SCAN": [{"neighbours": "4 Ga at 2.45 Å", "Bader_charge_e": -0.67}]}], "structure_in_r²SCAN": {"shape": "One Se lies between the sites, with 3 Ga at 2.46 Å and 1 Sn at 3.17 Å. One Sn lies 0.35 Å from a 4-fold site of Ga, with 3 As at 2.68 to 2.69 Å and 1 Se at 3.17 Å. A 4-fold site of As is empty, 1.06 Å from the Se and 2.11 Å from the Sn. Those two atoms are 3.17 Å apart.", "largest_force_eV_per_Å": 0.02, "triplet_above_the_closed_shell_at_this_structure_and_k_point_eV": 1.06, "nearest_and_most_shifted_atoms": {"columns": "atom, x, y and z (Å from the defect's middle), Bader charge (e), and initial-state shift (eV; As 3d, Ga 2p, Se 3d and Sn 3d) from its own site in the perfect crystal, or for one of the defect's own atoms from its reference. The initial-state shifts of Ga are rough here, with the d shell frozen, which has moved them by up to 0.6 eV, or more than their size", "rows": ["Se1 0.808 -0.808 -0.823 -0.77 -1.16", "Sn2 -1.009 1.009 1.029 +0.62 -1.40", "Ga3 1.757 1.259 -1.763 +0.72 +0.20", "Ga4 -1.259 -1.757 -1.763 +0.72 +0.20", "Ga5 1.752 -1.751 1.249 +0.72 +0.20", "As6 0.191 2.720 2.712 -0.70 -0.15", "As7 -2.720 -0.191 2.712 -0.70 -0.15", "As8 -2.704 2.704 -0.194 -0.70 -0.14", "As9 3.133 -0.208 -3.135 -0.63 -0.02", "As10 0.208 -3.133 -3.136 -0.63 -0.02", "As11 3.133 -3.133 -0.206 -0.64 -0.02", "Ga12 1.628 -1.628 -4.471 +0.67 +0.04", "Ga13 1.630 -4.467 -1.630 +0.67 +0.04", "Ga14 4.468 -1.630 -1.630 +0.67 +0.04", "As15 0.179 -3.016 2.626 -0.66 +0.10", "As16 3.016 -0.178 2.626 -0.66 +0.10", "Ga17 -1.237 4.098 4.097 +0.67 -0.13", "Ga18 -4.098 1.238 4.097 +0.67 -0.13"]}, "references": {"Se_As(+1)": "One Se lies on a 4-fold site of As, with 4 Ga at 2.56 Å.", "Sn_Ga(+1)": "One Sn lies on a 4-fold site of Ga, with 4 As at 2.60 Å."}, "primitive_cell_Å": ["2.8340 -2.8341 0.0000", "-2.8340 0.0000 -2.8340", "2.8340 2.8341 0.0000"], "supercell_matrix": [[3, 6, 3], [3, 0, 3], [3, 0, -3]], "nearest_image_Å": 17}, "run_times": ["r²SCAN relaxation in VASP, with core levels and a triplet's single point, 3 runs (216 atoms): 892 to 1,744 s each on 16 vCPUs (AMD EPYC, Intel Xeon).", "r²SCAN relaxation of the perfect cell in VASP, with core levels (216 atoms): 655 s on 16 vCPUs (AMD EPYC).", "r²SCAN single point in VASP, and its Bader charges in critic2, 4 runs (216 atoms): 850 to 1,137 s each on 16 vCPUs (AMD EPYC, Intel Xeon).", "r²SCAN single points without a core hole and with each, in VASP, from a semilocal warm-up, 4 runs (216 atoms): 1,046 to 2,096 s each on 16 vCPUs (AMD EPYC, Intel Xeon).", "HSE06 single point without a core hole, in VASP, from a semilocal warm-up, 4 runs (216 atoms): 1,531 to 2,227 s each on 16 vCPUs (AMD EPYC, Intel Xeon).", "HSE06 single point with a core hole, in VASP, from a semilocal warm-up, 6 runs (216 atoms): 1,634 to 2,369 s each on 16 vCPUs (AMD EPYC, Intel Xeon).", "PBEsol single points without a core hole and with each, in VASP, from a semilocal warm-up, 4 runs (216 atoms): 412 to 859 s each on 16 vCPUs (AMD EPYC, Intel Xeon).", "PBEsol single point without a core hole, in VASP, from a semilocal warm-up (216 atoms): 140 s on 16 vCPUs (Intel Xeon)."]}